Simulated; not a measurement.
{"formula": "Rb3Tl2Br9", "space_group": "P-3m1", "property": "Bader charges", "method": {"name": "r²SCAN+rVV10, with Bader's analysis of the density", "program": "our DFT code", "known_error": "In our tests on over 100 crystals, our DFT code's and VASP's mean charges of an element differed by 0.01 e in the median, and by about 0.3 e at most, in perchlorates, where our DFT code's match a calculation with all the electrons."}, "notes": ["Sites are numbered by element in the order of the structure's list, and are given only where an element's atoms differ by 0.05 e or more.", "A Bader charge is not an oxidation state: in a salt it's usually smaller, and in an alloy it also counts how the atoms share the space.", "Our own script averages the atoms' charges, and gives any maximum of the density on a bond between two like atoms of a non-metal or metalloid to those atoms.", "The values leave out spin–orbit coupling."], "caution": "The crystal's structure or ground state is in some doubt; see the notes after the results.", "structure": {"cell": {"a": 7.659, "c": 9.383}, "sites": [["Rb", "1a", 0, 0, 0], ["Rb", "2d", "1/3", "2/3", 0.3368], ["Tl", "2d", "1/3", "2/3", 0.8042], ["Br", "3e", 0.5, 0, 0], ["Br", "6i", 0.1602, 0.8398, 0.6658]], "relaxed_in": "r²SCAN+rVV10", "starting_structure": "a calculated one from the Alexandria database"}, "values": {"mean_charges_e": {"Rb": 0.88, "Tl": 1.12, "Br": -0.54}, "charges_of_unlike_sites_e": {"Br1": -0.59, "Br2": -0.52}, "mean_basin_volumes_Å3": {"Rb": 30.8, "Tl": 19.4, "Br": 38.4}}, "ground_state": {"method": "r²SCAN+rVV10", "program": "our DFT code", "energy_above_hull_meV_per_atom": 16, "magnetic_order": "none"}, "notes_on_the_results": {"notes": ["The remaining notes are on the crystal's structure and ground state.", "The crystal lies 16 meV per atom above another structure of this formula, one built by analogy with a form of Rb₃Bi₂Br₉, in space group P2_1/c.", "In r²SCAN+rVV10, a gap as narrow as this crystal's is often half the real one, or less."]}, "run_times": {"this_property": ["Our DFT code, r²SCAN+rVV10 single point with Bader charges (14 atoms, 100 k-points): 37 s on 4 vCPUs (Intel Xeon)."]}}